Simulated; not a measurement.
{"film": "amorphous In–Ga oxide (In:Ga = 1:1)", "defect": "one added H", "series": "Added H atoms in amorphous In–Ga oxide (In:Ga = 1:1), from site to site", "method": "Plane-wave PAW DFT in our DFT code, at the one k-point (¼, ¼, ¼) and at the film's own fixed lattice. r²SCAN found the structures, with the middle of a smooth cutoff at 330 eV in the searches and then at 540 eV. HSE06, DD-PBE0 and HISS are single points at those structures, at 510 eV. DD-PBE0 has 1/ε∞ = 0.275 of exact exchange, by the film's calculated ε∞, and HISS is a double range-separated hybrid. An even number of electrons was relaxed without spin, and then tested for a lower magnetic state in r²SCAN, but in the hybrids only at saddles with a narrow gap. \"HSE06, relaxed\" is no single point, but has each structure converged again in HSE06. At each charge DFT relaxed starting structures about the site, and for a full shell that stayed there a learned potential proposed more. The lowest form at the site was taken, which needn't be the lowest in the cell. Where hops were searched, it then settled, step by step, into any lower minimum that it reaches with its electrons kept, either over less than 0.2 eV or, if that minimum is no hop away, by a way no higher than its lowest hop. Values are for the settled form unless they say otherwise. H was searched throughout one sphere, of radius 3.5 Å about an O, so its forms lie at different places. At +1 it's a hydroxyl. At −1 it was searched as H⁻ on metal, and separately as a hydroxyl beside two electrons that metals trap within 4.2 Å of the H, and a level takes the lower of those in each method unless it says otherwise. That second search mostly began by drawing two metals together as the O between them made way. It had no learned potential, hops or settling, so how fast its form arises is unknown, and charge 0 wasn't started from it. A hop moves an O or H by over 1.5 Å to another site, or changes what an H is bonded to. It keeps any trapped electrons at every minimum and saddle on its way, and in r²SCAN has a barrier back of at least 0.15 eV. Its barrier is r²SCAN's highest saddle over the start, with no zero-point energy or correction for images. Where it has several, those within 0.1 eV of that one were tested too, and some lower ones, as where its prefactor is large. Its rate adds the waiting time over any of them that lengthens the wait by a quarter or more in some method. An untested one may still be the slowest. A rate is along that one way, and counts no time in any minimum but the start. A hop's end may fall further. A single hop may be undone, so these aren't the activation energies of diffusion. Climbing-image nudged elastic bands (NEBs) ran towards the likeliest neighbouring minima. A saddle was sought at each hump, and any that converged was relaxed down both sides, until saddles, or NEBs with no hump, joined the two ends, or a few rounds had run. The lowest hops found are given, with each sort of end in turn. Rates are from harmonic transition-state theory with quantum modes and no thermal expansion, times Skodje and Truhlar's tunnelling factor for a parabolic barrier. A prefactor is one saddle's rate divided by exp(−barrier/kT), so it includes the zero-point energy, which the barrier leaves out. Every method's rate has r²SCAN's prefactor, in which any other mode within 15 cm⁻¹ of zero counts as 15. The modes are the whole cell's, at the lower cutoff. Structures and charges are r²SCAN's. In, Ga and Zn count as bonded to O within 2.65, 2.35 and 2.5 Å, and to H within 2.45, 2.2 and 2.25. A bond to O is broken or made if it passes that by 0.15 Å on both sides. Coordinates are in Å from the O, the vacant site, the H or the middle of two H.", "film's_making": "The film is modelled by 8 cubic, periodic and stoichiometric cells of 180 atoms, with no surface and no hydrogen of their own. A learned potential cooled each from a melt, at 10 K/ps from 1,900 to 700 K, at no pressure. r²SCAN relaxed the cells to zero pressure, though a cube keeps a shear stress of about 1 GPa, and aged them: it put a vacancy (neutral, and +2) or a proton at each O, or a hydride beside each metal atom, relaxed, undid that and relaxed again, and kept any form that was over 0.04 eV lower with no O–O or metal–metal bond. A wider search can still find lower ones. A sputtered or ALD film isn't made so, and its structure may differ.", "known_errors": "At 34 sites r²SCAN's search was repeated with twice the effort and another seed. Of their 50 lowest barriers, 37 stayed within 0.05 eV. The rest moved by a median of 24%, and three several-fold, mostly as the defect began in another form. At the full cutoff and with opposite finite differences, 12 hops' r²SCAN prefactors moved by 0.08 of a decade (root mean square; 20%), but the harmonic approximation itself wasn't tested. Converged again in cells eight times as large, in r²SCAN at the lower cutoff, 61 barriers moved by 0.10 eV (root mean square; 12% of their mean), and most where the defect rearranges the film widely. Nine more had saddles whose filled level lay over r²SCAN's conduction edge or within 0.3 eV of it, and at least four of those ionised. Even with their electrons kept at the defect, the nine fell by 25% on average (17% in HSE06 at those structures), and two by over 75%. At the same structures, 31 r²SCAN barriers differed in VASP by 0.05 eV (root mean square; 6%). Against the RPA at the same structures, 36 barriers of defects with H were on average 12% lower in r²SCAN, and 7 to 8% in HSE06 and DD-PBE0, while HISS's scattered by 12%. For 24 of bare vacancies, the root mean square difference was 5% in HSE06 and DD-PBE0, 10% in r²SCAN and 14% in HISS. ", "lab_check": "We found no measurement of single hops in a film, or of H⁻'s, so only H⁺'s long-range diffusion was tested. For H⁺ in crystalline In₂O₃, HSE06's diffusivity at 450 °C was 6 times the measured one, within our bar of 30 times, but its activation energy was 44% (0.21 eV) too high, which misses our bar of 25%. In amorphous InGaZnO₄, HSE06's diffusivity (a geometric mean of eight cells) was off from four measured ones by a factor of 12 (from the logarithms' root mean square), within the bar of 30, being about 12 times too low at 100 °C and 19 times too high at 400. Its activation energy was 54% (0.44 eV) over the slope through those four, which misses the bar of 25%, and the other methods' were 46 to 68% over. The search was widened after the first comparison, in which HSE06 had a factor of 14 and 61%. The four are from one study, by way of a later paper's figure, of films rich in H whose ratio we took to be 1:1:1, and don't lie on one line: deuterium's slope up to 200 °C is 0.89 eV, and H's from 300 °C is 1.29. In crystalline ZnO, where we set no bar as measured slopes disagree, HSE06's diffusivity at 300 °C was about 85 times two measured ones, which traps may lower. Models of films' anneals and transistors' drift that were built on like calculations have missed their tests against measurements.", "cell": {"atoms": "In36 Ga36 O108", "side_Å": 13.31, "film's_density_g/cm³": 6.02}, "site": "cell 4, site 163, an O that was chosen at random, apart from its cell's others", "charges": [{"charge": "+1", "start": {"hydrogen_is": "a hydroxyl", "hydrogen": [{"nearest_O_Å": 0.981, "next_O_Å": 1.78, "between_those_O_Å": 2.75, "nearest_O's_metals": "In at 2.07 Å (4 O), In at 2.18 Å (5 O)", "Bader_charge_e": 0.61}]}, "search": "13 relaxations at neighbouring places, 24 NEBs and 20 saddles", "hops": [{"hop": "the proton moves to another O", "saddles_on_the_way": 1, "H_moves_Å": [2.96], "film's_change": {"furthest_move": "In by 0.66 Å", "move_over_0.5_Å": "1 In and 1 O", "bonds_broken": "2 In–O", "bonds_made": "1 In–O"}, "saddle": {"its_unstable_mode_moves_most": "H", "hydrogen": [{"nearest_O_Å": 1.148, "next_O_Å": 1.38, "between_those_O_Å": 2.52, "nearest_O's_metals": "In at 2.13 Å (5 O), In at 2.19 Å (5 O), In at 2.25 Å (5 O)", "Bader_charge_e": 0.61}], "atoms_within_3.5_Å_of_the_moving_H_xyz": "H 0.00 0.00 0.00; O -0.82 0.77 -0.25; O 0.84 -1.05 0.32; In -2.14 -0.88 -0.49; In 2.25 0.15 1.07; O -0.71 -1.52 -1.86; O 1.07 1.72 1.59; In -1.15 2.01 1.53; O -1.64 -1.95 1.19; Ga 0.41 -0.45 -2.88; In 0.29 -2.43 1.84; O 0.27 1.37 -2.88; In -1.23 2.41 -1.73; O 0.24 -0.93 3.34", "imaginary_wavenumber_cm⁻¹": 749}, "end": {"hydrogen_is": "a hydroxyl", "hydrogen": [{"nearest_O_Å": 1.002, "next_O_Å": 1.6, "between_those_O_Å": 2.59, "nearest_O's_metals": "Ga at 1.88 Å (4 O), In at 2.09 Å (4 O)", "Bader_charge_e": 0.63}]}, "end_over_the_start_eV": {"r²SCAN": 0.2, "HSE06": 0.19, "DD-PBE0": 0.19, "HISS": 0.2, "HSE06, relaxed": 0.19}, "barrier_eV": {"r²SCAN": 1.17, "HSE06": 1.23, "DD-PBE0": 1.24, "HISS": 1.32, "HSE06, relaxed": 1.23}, "barrier's_range_across_methods": {"eV": 0.15, "percent_of_their_mean": 12}, "zero-point_change_eV": -0.13, "rates": {"100 °C": {"prefactor_THz": 610.0, "log10_of_the_rate_per_second": {"r²SCAN": -1.1, "HSE06": -1.8, "DD-PBE0": -2.0, "HISS": -3.0, "HSE06, relaxed": -1.8}, "range_in_decades": 2.0, "H's_rate_over_D's": 3.9}, "250 °C": {"prefactor_THz": 190.0, "log10_of_the_rate_per_second": {"r²SCAN": 3.0, "HSE06": 2.5, "DD-PBE0": 2.3, "HISS": 1.6, "HSE06, relaxed": 2.4}, "range_in_decades": 1.4, "H's_rate_over_D's": 2.7}, "400 °C": {"prefactor_THz": 110.0, "log10_of_the_rate_per_second": {"r²SCAN": 5.2, "HSE06": 4.9, "DD-PBE0": 4.7, "HISS": 4.2, "HSE06, relaxed": 4.8}, "range_in_decades": 1.1, "H's_rate_over_D's": 2.2}}}, {"hop": "the proton moves to another O", "saddles_on_the_way": 1, "H_moves_Å": [3.2], "film's_change": {"furthest_move": "In by 0.67 Å", "move_over_0.5_Å": "1 In and 1 O", "bonds_broken": "1 In–O", "bonds_made": "1 In–O"}, "saddle": {"its_unstable_mode_moves_most": "H", "hydrogen": [{"nearest_O_Å": 0.963, "next_O_Å": 2.32, "between_those_O_Å": 2.86, "nearest_O's_metals": "Ga at 1.85 Å (5 O), In at 2.18 Å (5 O)", "Bader_charge_e": 0.6}], "atoms_within_3.5_Å_of_the_moving_H_xyz": "H 0.00 0.00 0.00; O 0.10 -0.90 0.32; O -0.70 1.52 1.60; O 0.54 1.82 -1.34; In -0.83 0.51 -2.30; Ga -0.73 -2.42 -0.35; O -2.24 0.99 -0.79; In 2.02 -1.67 1.01; Ga 0.13 0.44 2.84; O -1.82 -1.45 -1.69; In 0.39 2.89 0.44; O 0.99 -0.47 -2.74; O 1.86 -0.04 2.37; O 3.05 -0.92 -0.57; Ga -2.59 1.30 1.45; O -0.54 -1.22 3.18", "imaginary_wavenumber_cm⁻¹": 296}, "end": {"hydrogen_is": "a hydroxyl", "hydrogen": [{"nearest_O_Å": 0.975, "next_O_Å": 1.92, "between_those_O_Å": 2.85, "nearest_O's_metals": "Ga at 1.89 Å (5 O), In at 2.28 Å (5 O), In at 2.47 Å (7 O)", "Bader_charge_e": 0.6}]}, "end_over_the_start_eV": {"r²SCAN": 1.15, "HSE06": 1.25, "DD-PBE0": 1.28, "HISS": 1.43, "HSE06, relaxed": 1.25}, "barrier_eV": {"r²SCAN": 1.34, "HSE06": 1.44, "DD-PBE0": 1.46, "HISS": 1.58, "HSE06, relaxed": 1.43}, "barrier's_range_across_methods": {"eV": 0.24, "percent_of_their_mean": 16}, "zero-point_change_eV": -0.07, "rates": {"100 °C": {"prefactor_THz": 200.0, "log10_of_the_rate_per_second": {"r²SCAN": -3.8, "HSE06": -5.1, "DD-PBE0": -5.4, "HISS": -7.1, "HSE06, relaxed": -5.0}, "range_in_decades": 3.2, "H's_rate_over_D's": 1.4}, "250 °C": {"prefactor_THz": 170.0, "log10_of_the_rate_per_second": {"r²SCAN": 1.3, "HSE06": 0.4, "DD-PBE0": 0.1, "HISS": -1.0, "HSE06, relaxed": 0.5}, "range_in_decades": 2.3, "H's_rate_over_D's": 1.3}, "400 °C": {"prefactor_THz": 150.0, "log10_of_the_rate_per_second": {"r²SCAN": 4.1, "HSE06": 3.4, "DD-PBE0": 3.2, "HISS": 2.3, "HSE06, relaxed": 3.5}, "range_in_decades": 1.8, "H's_rate_over_D's": 1.3}}}, {"hop": "the proton moves to another O", "saddles_on_the_way": 3, "at_the_highest": "H turns on its O", "H_moves_Å": [3.87], "film's_change": {"furthest_move": "In by 0.27 Å"}, "saddle": {"its_unstable_mode_moves_most": "H", "hydrogen": [{"nearest_O_Å": 0.968, "next_O_Å": 2.28, "between_those_O_Å": 2.97, "nearest_O's_metals": "Ga at 1.88 Å (4 O), In at 2.22 Å (5 O)", "Bader_charge_e": 0.58}], "atoms_within_3.5_Å_of_the_moving_H_xyz": "H 0.00 0.00 0.00; O 0.89 0.00 -0.38; O -1.09 -1.73 1.00; Ga 0.84 -1.37 -1.67; In -0.80 -0.30 2.37; In 2.51 0.46 1.06; O 1.14 0.25 2.72; O -0.58 -1.33 -2.78; O -1.74 1.46 2.17; Ga -2.24 -0.64 -2.46; O 1.07 -3.08 -1.00", "imaginary_wavenumber_cm⁻¹": 317}, "end": {"hydrogen_is": "a hydroxyl", "hydrogen": [{"nearest_O_Å": 0.972, "next_O_Å": 2.72, "between_those_O_Å": 3.28, "nearest_O's_metals": "Ga at 1.95 Å (4 O), In at 2.36 Å (4 O), In at 2.42 Å (5 O)", "Bader_charge_e": 0.6}]}, "end_over_the_start_eV": {"r²SCAN": 0.83, "HSE06": 0.87, "DD-PBE0": 0.88, "HISS": 0.92, "HSE06, relaxed": 0.87}, "barrier_eV": {"r²SCAN": 1.36, "HSE06": 1.37, "DD-PBE0": 1.37, "HISS": 1.37, "HSE06, relaxed": 1.37}, "barrier's_range_across_methods": {"eV": 0.01, "percent_of_their_mean": 1}, "zero-point_change_eV": -0.03, "rates": {"100 °C": {"prefactor_THz": 150.0, "log10_of_the_rate_per_second": {"r²SCAN": -4.1, "HSE06": -4.3, "DD-PBE0": -4.3, "HISS": -4.3, "HSE06, relaxed": -4.3}, "range_in_decades": 0.2, "H's_rate_over_D's": 1.4}, "250 °C": {"prefactor_THz": 160.0, "log10_of_the_rate_per_second": {"r²SCAN": 1.1, "HSE06": 1.0, "DD-PBE0": 1.0, "HISS": 1.0, "HSE06, relaxed": 1.0}, "range_in_decades": 0.1, "H's_rate_over_D's": 1.3}, "400 °C": {"prefactor_THz": 160.0, "log10_of_the_rate_per_second": {"r²SCAN": 4.1, "HSE06": 4.0, "DD-PBE0": 4.0, "HISS": 4.0, "HSE06, relaxed": 4.0}, "range_in_decades": 0.1, "H's_rate_over_D's": 1.3}}}]}, {"charge": "−1", "start": {"hydrogen_is": "H on metal", "hydrogen": [{"nearest_O_Å": 2.237, "its_metals": "In at 1.71 Å (3 O), In at 1.98 Å (5 O)", "Bader_charge_e": -0.36}]}, "search": "40 relaxations at neighbouring places, 19 NEBs and 31 saddles", "hops": [{"hop": "from H on metal to a hydroxyl", "saddles_on_the_way": 1, "H_moves_Å": [1.44], "film's_change": {"furthest_move": "In by 0.29 Å"}, "saddle": {"its_unstable_mode_moves_most": "H", "hydrogen": [{"nearest_O_Å": 1.495, "its_metals": "In at 1.90 Å (3 O), In at 2.13 Å (5 O)", "Bader_charge_e": -0.04}], "atoms_within_3.5_Å_of_the_moving_H_xyz": "H 0.00 0.00 0.00; O -0.41 -1.33 -0.53; In 0.65 1.58 0.85; In -0.98 -0.95 1.64; O -2.09 0.31 -1.99; O 2.08 1.91 -0.76; O 2.31 -1.13 -1.45; Ga 2.08 0.63 -2.07; O 0.77 -1.91 2.21; O -2.84 -0.27 0.99; Ga 0.86 -2.40 -1.64; Ga -1.81 -1.54 -1.93; O 0.66 0.56 -3.22; O -1.13 0.67 3.11; Ga -1.00 1.31 -3.05", "imaginary_wavenumber_cm⁻¹": 899}, "end": {"hydrogen_is": "a hydroxyl", "hydrogen": [{"nearest_O_Å": 0.968, "next_O_Å": 2.26, "between_those_O_Å": 2.65, "nearest_O's_metals": "Ga at 2.05 Å (5 O), Ga at 2.08 Å (5 O), In at 2.38 Å (5 O)", "Bader_charge_e": 0.55}], "trapped_electrons": {"of_the_highest_filled_level": "In with 3 O has 27% (and gains 0.74 e), In with 5 O has 12% (and gains 0.26 e)", "closest_of_those_metals": "In–In at 2.80 Å, against 3.23 in the perfect film"}}, "end_over_the_start_eV": {"r²SCAN": -0.76, "HSE06": -0.85, "DD-PBE0": -0.84, "HISS": -0.81, "HSE06, relaxed": -0.85}, "barrier_eV": {"r²SCAN": 0.31, "HSE06": 0.35, "DD-PBE0": 0.38, "HISS": 0.5, "HSE06, relaxed": 0.36}, "barrier's_range_across_methods": {"eV": 0.18, "percent_of_their_mean": 48}, "zero-point_change_eV": -0.08, "rates": {"100 °C": {"prefactor_THz": 44.0, "log10_of_the_rate_per_second": {"r²SCAN": 9.4, "HSE06": 8.9, "DD-PBE0": 8.6, "HISS": 6.9, "HSE06, relaxed": 8.8}, "range_in_decades": 2.5, "H's_rate_over_D's": 2.7}, "250 °C": {"prefactor_THz": 19.0, "log10_of_the_rate_per_second": {"r²SCAN": 10.3, "HSE06": 9.9, "DD-PBE0": 9.7, "HISS": 8.5, "HSE06, relaxed": 9.8}, "range_in_decades": 1.8, "H's_rate_over_D's": 2.0}, "400 °C": {"prefactor_THz": 14.0, "log10_of_the_rate_per_second": {"r²SCAN": 10.8, "HSE06": 10.5, "DD-PBE0": 10.3, "HISS": 9.4, "HSE06, relaxed": 10.4}, "range_in_decades": 1.4, "H's_rate_over_D's": 1.7}}}, {"hop": "H moves among the metals", "saddles_on_the_way": 1, "H_moves_Å": [2.18], "film's_change": {"furthest_move": "O by 1.71 Å", "move_over_0.5_Å": "2 O", "bonds_broken": "2 Ga–O", "bonds_made": "1 In–O"}, "saddle": {"its_unstable_mode_moves_most": "O", "hydrogen": [{"nearest_O_Å": 2.484, "its_metals": "In at 1.80 Å (3 O), Ga at 1.91 Å (4 O)", "Bader_charge_e": -0.39}], "moving_O's_metals": "Ga at 1.96 Å (5 O), In at 2.08 Å (5 O)", "atoms_within_3.5_Å_of_the_moving_O_xyz": "O 0.00 0.00 0.00; Ga 0.79 -1.28 -1.25; In -0.99 -0.04 1.83; H -0.37 2.49 -0.79; O 2.38 -0.15 -1.37; O 0.24 -2.76 0.01; In 0.63 2.69 0.70; Ga -2.06 -0.65 -1.88; O 0.64 -1.07 2.62; O -0.48 -1.09 -2.65; Ga 1.29 -2.31 1.45; O -2.22 1.17 -1.78; O -2.87 0.67 1.21; Ga 2.10 1.59 -1.95; O -2.22 -1.82 1.91; O -2.85 -1.83 -0.65; O 0.65 1.53 -3.07", "imaginary_wavenumber_cm⁻¹": 128}, "end": {"hydrogen_is": "H on metal", "hydrogen": [{"nearest_O_Å": 2.46, "its_metals": "Ga at 1.61 Å (4 O), In at 2.02 Å (4 O)", "Bader_charge_e": -0.46}]}, "end_over_the_start_eV": {"r²SCAN": 0.87, "HSE06": 0.87, "DD-PBE0": 0.87, "HISS": 0.85, "HSE06, relaxed": 0.87}, "barrier_eV": {"r²SCAN": 1.42, "HSE06": 1.53, "DD-PBE0": 1.56, "HISS": 1.67, "HSE06, relaxed": 1.52}, "barrier's_range_across_methods": {"eV": 0.25, "percent_of_their_mean": 16}, "zero-point_change_eV": -0.05, "rates": {"100 °C": {"prefactor_THz": 28.0, "log10_of_the_rate_per_second": {"r²SCAN": -5.8, "HSE06": -7.2, "DD-PBE0": -7.6, "HISS": -9.1, "HSE06, relaxed": -7.1}, "range_in_decades": 3.4, "H's_rate_over_D's": 1.2}, "250 °C": {"prefactor_THz": 21.0, "log10_of_the_rate_per_second": {"r²SCAN": -0.4, "HSE06": -1.4, "DD-PBE0": -1.7, "HISS": -2.8, "HSE06, relaxed": -1.3}, "range_in_decades": 2.4, "H's_rate_over_D's": 1.1}, "400 °C": {"prefactor_THz": 18.0, "log10_of_the_rate_per_second": {"r²SCAN": 2.6, "HSE06": 1.8, "DD-PBE0": 1.6, "HISS": 0.7, "HSE06, relaxed": 1.9}, "range_in_decades": 1.9, "H's_rate_over_D's": 1.1}}}]}], "note_on_the_runs": "A run of rough relaxations has up to four, with the time of all and the steps of the longest.", "run_times": ["rough r²SCAN relaxations of a search, in our DFT code, 15 runs (181 atoms): 97 to 757 s each on 8 vCPUs (AMD EPYC).", "rough r²SCAN bands, with their saddles and descents, in our DFT code, 43 runs (181 atoms): 119 to 3,390 s each on 8 vCPUs (AMD EPYC, Intel Xeon).", "r²SCAN saddle search and single point, in our DFT code, 5 runs (181 atoms): 346 to 380 s each on 8 vCPUs (AMD EPYC).", "single points in HSE06, DD-PBE0, HISS, with the search for lower states, in our DFT code, 10 runs (181 atoms): 39 to 79 s each on one H200.", "HSE06 saddle search and single point, in our DFT code, 5 runs (181 atoms): 31 to 41 s each on one H200.", "r²SCAN relaxation and single point, in our DFT code, 5 runs (181 atoms): 265 to 299 s each on 8 vCPUs (AMD EPYC).", "HSE06 relaxation and single point, in our DFT code, 5 runs (181 atoms): 22 to 28 s each on one H200.", "the whole cell's rough r²SCAN force constants, by finite differences, in our DFT code, 7 runs (181 atoms): 185 to 235 s each on one H200.", "the whole cell's rough r²SCAN force constants, by finite differences, in our DFT code (181 atoms): 244 s on one H100.", "single points in r²SCAN, HSE06, DD-PBE0, HISS, with the search for lower states, in our DFT code, 2 runs (181 atoms): 44 to 45 s each on one H100."]}